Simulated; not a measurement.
{"formula": "NbNiCu", "space_group": "P-6m2", "property": "Bader charges", "method": {"name": "r²SCAN, with Bader's analysis of the density", "program": "our DFT code", "known_error": "In our tests on over 100 crystals, our DFT code's and VASP's mean charges of an element differed by 0.01 e in the median, and by about 0.3 e at most, in perchlorates, where our DFT code's match a calculation with all the electrons."}, "notes": ["A Bader charge is not an oxidation state: in a salt it's usually smaller, and in an alloy it also counts how the atoms share the space.", "Our own script averages the atoms' charges, and gives any maximum of the density on a bond between two like atoms of a non-metal or metalloid to those atoms.", "Electrons between the atoms, as in an electride, count as an atom's unless the density has a maximum there."], "structure": {"cell": {"a": 4.174, "c": 2.612}, "sites": [["Nb", "1a", 0, 0, 0], ["Ni", "1d", "1/3", "2/3", 0.5], ["Cu", "1f", "2/3", "1/3", 0.5]], "relaxed_in": "r²SCAN", "starting_structure": "a calculated one from the Alexandria database"}, "values": {"mean_charges_e": {"Nb": 0.99, "Ni": -0.57, "Cu": -0.41}, "mean_basin_volumes_Å3": {"Nb": 13.6, "Ni": 13.2, "Cu": 12.7}}, "ground_state": {"method": "r²SCAN", "program": "our DFT code", "energy_above_hull_meV_per_atom": 50, "magnetic_order": "none"}, "run_times": {"this_property": ["Our DFT code, r²SCAN single point with Bader charges (3 atoms, 6,400 k-points): 20 s on 4 vCPUs (AMD EPYC)."]}}